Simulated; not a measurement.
{"formula": "CaNp4O12", "space_group": "C2/m", "property": "orbital make-up of the electronic states", "method": {"name": "r²SCAN+U (U = 1 eV on Np), with Löwdin's projections of the states", "program": "dft", "known_error": "We haven't tested it with a U on an f shell, and without a U another choice of orbitals often changes a share by 10 to 60% of itself, and typically moves a centre by 0.1 eV, or by 0.3 for an early metal's d and 0.7 for a metal's p."}, "notes": ["The DFT code projects the states on free atoms' orbitals, made orthogonal by Löwdin's method, and our own script averages over energy, so counts and shares are approximate.", "A shell's centre is the mean energy of the middle 80% of its filled states, over all its element's atoms, and its marks are the means around their 10% and 90% points. Its count includes its share of the bonds, so a formally empty shell has one too.", "What a shell has below the lowest energy that is counted, as in the 2s bands of N, O and F, is left out, so its count can be short.", "Energies are from the valence-band top, and states are counted down to −12 eV. A shell may have gaps between its marks, so its centre is a mean and needn't be a level. Weight in a distant band can pull a mark far out, and the centre too.", "The U lowers the filled states of the shell that it acts on and raises the empty ones, so these figures depend on its size.", "In reality the 5f states of Np are much changed by spin–orbit coupling and by correlation, which are left out, so their figures are only a rough guide.", "The shares of the highest filled and the lowest empty state are means over any states that are degenerate with them. Those within 0.3 eV can differ, since a flatter band nearby can outweigh that state.", "The rest of the states lies in shells that aren't named, such as most elements' outer s, or in no orbital, as between the atoms. Most metals' empty p shells aren't projected on, so their neighbours' counts and shares take in part of that weight.", "The empty d shell of Ca is projected on for the shares, and not for the counts.", "The d shells of Ca and Np are wide enough to take in part of the neighbours' states, so their weight in the filled states can be too high.", "The remaining notes are on the crystal's structure and ground state.", "The ground state's moments on neptunium are the spins alone, without the orbital moments that spin–orbit coupling brings. The real moments on neptunium, and their order, may be quite different, or they may vanish.", "With spin–orbit coupling a gap in r²SCAN+U is usually too narrow, so it needn't be nearer the real one than the gap without.", "r²SCAN+U can choose the wrong magnetic order, or give one to a crystal that really has none.", "With a U, an order of the f orbitals can distort a crystal far more than it really does."], "caution": "The crystal's structure or ground state is in some doubt; see the notes after the results.", "structure": {"cell": {"a": 11.31, "b": 8.251, "c": 8.084, "beta": 132.66}, "sites": [["Ca", "2a", 0, 0, 0], ["Np", "4e", 0.25, 0.25, 0], ["Np", "4f", 0.25, 0.25, 0.5], ["O", "4i", 0.214, 0, 0.4039], ["O", "4i", 0.2356, 0, 0.0427], ["O", "8j", 0.0246, 0.2519, 0.8361], ["O", "8j", 0.2068, 0.2115, 0.6972]], "relaxed_in": "r²SCAN+U (U = 1 eV on Np)", "starting_structure": "a calculated one from the Alexandria database"}, "values": {"filled_shells": {"Np 6d": {"electrons_per_atom": 1.5, "centre_eV": -3.91, "lower_mark_eV": -5.0, "upper_mark_eV": -2.4}, "Np 5f": {"electrons_per_atom": 3.6, "centre_eV": -1.96, "lower_mark_eV": -3.7, "upper_mark_eV": -0.3}, "O 2p": {"electrons_per_atom": 4.5, "centre_eV": -2.96, "lower_mark_eV": -4.6, "upper_mark_eV": -1.4}}, "shares_within_0.3_eV_of_the_valence_band_top_percent": {"Np 5f": 72, "O 2p": 24, "Np 6d": 1, "the rest": 2}, "shares_within_0.3_eV_of_the_conduction_band_bottom_percent": {"Np 5f": 90, "O 2p": 7, "Np 6d": 1, "the rest": 2}, "shares_of_the_highest_filled_state_percent": {"Np 5f": 68, "O 2p": 29, "Np 6d": 1, "the rest": 2}, "shares_of_the_lowest_empty_state_percent": {"Np 5f": 91, "O 2p": 4, "Ca 3d": 1, "the rest": 3}}, "ground_state": {"method": "r²SCAN+U", "program": "dft", "energy_above_hull_meV_per_atom": 69, "magnetic_order": "antiferromagnetic"}, "notes_on_the_results": {"notes": ["The remaining notes are on the crystal's structure and ground state.", "The crystal's relaxation began in space group I4/mmm with 17 atoms in the primitive cell, and didn't keep that symmetry.", "The electrons with a U may settle in several states, and this is the lowest that a search found in this cell."]}, "run_times": {"this_property": ["r²SCAN+U single point with density of states, 2 runs (17 atoms, 5×5×5 k-mesh, 10×10×10 k-mesh for the density of states, spin-polarised): 3.6 to 5.1 min each on 16 vCPUs (Intel Xeon).", "Of these, the runs added for the analysis of the shells (methods run: r²SCAN+U) used 57 vCPU-minutes.", "Of these, the runs added for the analysis of the band edges (methods run: r²SCAN+U) used 81 vCPU-minutes.", "A calculation may also rest on runs that weren't added for it."]}}